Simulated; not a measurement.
{"material": "amorphous As₃₈Sb₂₃Te₃₉", "family": "selector and phase-change alloys", "design": {"base": "Sb", "second": "Te", "second_percent": 39, "third": "As", "third_percent": 38, "fourth": null, "fourth_percent": 0}, "nominal_atomic_percent": {"As": 38.0, "Sb": 23.0, "Te": 39.0}, "method": "One cell of this glass, which learned potentials quenched from the melt and DFT then relaxed. One cell's values scatter about the glass's. The melts were cooled under a load, which was chosen to bring six trial glasses near their measured densities. So fast a quench leaves more disorder than a real glass has, and the composition may really crystallise or unmix. VASP then calculated the cells in r²SCAN+rVV10 at one k-point, without spin. A learned potential proposes how the ions follow a strain or a field, and directions in which it slides are pinned. That can leave one cell's modulus a fifth too high. The moduli are Voigt's averages, an upper bound. Neighbours are counted within 0.4 Å of the sum of their covalent radii but not across four-membered rings, and their means are over the atoms. The mean bond length averages each kind of bond's median. The formation energy is from the elements' crystals and molecules, with no correction. The electrons' responses are plain r²SCAN's. The spectrum is of independent electrons on a finer mesh, with the empty bands raised by HSE06's shift. Tauc's line is fitted where α is 100,000 to 400,000 per cm. The index is at 1550 nm, from that spectrum alone. The index leaves out the defects' absorption, below the Tauc gap or under 0.25 eV in r²SCAN. A nearly gapless cell's index can be a fifth from the others'.", "check_against_measurements": {"summary": "Against measurements on chalcogenide films and glasses, this method's mean error, and its root-mean-square error in a change, were: density 3% low and 4% (32 cases, and 1 with no value); Young's modulus 14% low and 20% (32 cases); index 7% high and 11% (18 cases); dielectric constant κ 4% high and 24% (8 cases, and 2 with no value); Tauc gap 22% low and 29% (27 cases). Over amorphous materials of all sorts, they were 1% high and 2% for 50 bond lengths, and 1% high and 13% for 53 coordination numbers. Between like materials the Tauc gap did no better than predicting no change. There were too few cases to judge dielectric constant κ. No formation energy or thermal conductivity was compared.", "properties": {"density": {"bar": "met", "least_change_taken_as_resolved": "10%"}, "Young's modulus": {"bar": "missed, with an error in a change of 20%, against a bar of 13% and 44% for predicting no change", "least_change_taken_as_resolved": "22%"}, "refractive index": {"bar": "missed, with an error in a change of 11%, against a bar of 3.5% and 22% for predicting no change", "least_change_taken_as_resolved": "13%"}, "mean bond length": {"bar": "missed, with an error in a change of 2.7% among films, against a bar of 2% and 22% for predicting no change", "least_change_taken_as_resolved": "4%"}, "mean coordination number": {"bar": "missed, with an error in a change of 13% (15% among films), against a bar of 10% and 69% for predicting no change", "least_change_taken_as_resolved": "17%"}}, "failed": {"Tauc gap, between like materials": "an error in a change of 29%, against a bar of 9% and 24% for predicting no change"}}, "atoms_in_the_cell": {"As": 37, "Sb": 23, "Te": 38}, "density_g_per_cm3": 5.495, "youngs_modulus_gpa": 22.816, "mean_coordination": 2.653, "mean_bond_length_angstrom": 2.71, "formation_energy_ev_per_atom": 0.063, "bulk_modulus_gpa": 19.277, "shear_modulus_gpa": 8.757, "failures": [], "structure_from_the_learned_potential": {"cubic_cell_side_angstrom": 14.51, "positions_angstrom": {"As": [[13.439, 6.046, 8.089], [13.719, 4.18, 10.771], [0.336, 11.37, 9.178], [14.37, 2.776, 12.729], [8.001, 12.144, 6.38], [11.968, 2.168, 12.911], [9.033, 10.347, 11.931], [14.104, 6.521, 11.445], [5.665, 12.604, 12.436], [12.81, 9.886, 11.903], [1.266, 3.85, 9.472], [8.044, 10.564, 4.468], [10.243, 9.423, 4.48], [6.712, 12.868, 10.211], [12.332, 2.291, 0.782], [9.329, 7.916, 14.149], [12.783, 11.866, 10.443], [1.086, 13.688, 8.805], [13.948, 13.392, 11.99], [11.581, 11.107, 13.659], [1.026, 6.986, 5.082], [9.048, 4.345, 0.068], [14.192, 0.605, 10.274], [4.368, 9.815, 11.562], [9.017, 12.038, 10.133], [1.404, 6.108, 8.493], [13.234, 8.179, 0.147], [11.906, 14.197, 13.084], [12.427, 6.306, 13.234], [7.075, 3.037, 2.729], [10.206, 6.209, 1.212], [2.202, 5.216, 6.328], [11.087, 9.265, 0.692], [10.079, 2.666, 1.609], [10.335, 6.946, 12.114], [7.043, 5.087, 1.376], [10.819, 8.995, 10.794]], "Sb": [[1.012, 13.835, 4.571], [4.428, 6.65, 6.363], [8.251, 0.447, 2.169], [10.347, 8.934, 7.113], [11.678, 11.69, 4.391], [8.472, 4.273, 4.837], [7.711, 6.038, 8.271], [7.961, 1.31, 8.73], [13.903, 4.442, 0.338], [14.029, 2.058, 6.82], [4.448, 9.449, 3.807], [6.067, 10.682, 8.383], [1.733, 6.671, 2.513], [6.992, 14.372, 5.236], [6.86, 4.152, 11.876], [5.43, 7.639, 12.71], [10.006, 14.394, 11.089], [2.921, 3.938, 11.704], [5.398, 0.605, 13.435], [3.336, 2.46, 1.283], [13.107, 13.993, 1.468], [3.41, 11.337, 0.192], [7.454, 11.975, 14.332]], "Te": [[2.408, 9.159, 5.823], [10.554, 12.504, 6.859], [10.127, 12.607, 2.189], [4.895, 5.709, 10.411], [8.555, 0.609, 13.855], [2.013, 10.063, 12.623], [11.065, 3.926, 3.615], [3.837, 11.981, 7.18], [5.758, 9.63, 0.514], [2.054, 10.022, 2.335], [13.343, 7.112, 2.512], [8.913, 3.978, 9.853], [6.892, 8.738, 6.005], [4.579, 4.638, 14.395], [9.368, 1.771, 6.227], [1.172, 3.734, 2.633], [13.873, 12.127, 6.861], [3.238, 13.785, 10.411], [3.712, 9.095, 9.172], [11.865, 0.689, 9.072], [1.725, 6.236, 12.982], [13.811, 11.413, 0.511], [5.494, 1.916, 10.84], [5.517, 0.691, 7.452], [2.144, 1.571, 5.857], [7.447, 8.532, 10.798], [2.525, 0.13, 12.968], [4.568, 12.732, 4.589], [13.424, 4.652, 5.834], [6.003, 4.272, 6.843], [4.689, 6.536, 3.537], [1.483, 14.301, 1.73], [12.984, 0.647, 4.496], [10.142, 6.056, 6.898], [13.198, 8.583, 7.305], [4.739, 2.668, 3.78], [5.734, 13.418, 1.638], [8.39, 6.941, 3.008]]}}, "structure_relaxed_by_dft": {"cubic_cell_side_angstrom": 14.658, "positions_angstrom": {"As": [[13.434, 5.844, 8.28], [13.823, 4.198, 11.04], [0.294, 11.539, 9.41], [14.542, 2.793, 13.014], [8.353, 12.145, 6.409], [12.114, 2.254, 13.141], [9.107, 10.598, 11.942], [14.01, 6.58, 11.64], [5.796, 12.995, 12.281], [12.937, 10.156, 12.166], [1.3, 3.972, 9.804], [8.108, 10.574, 4.511], [10.111, 9.121, 4.503], [6.944, 13.12, 10.093], [12.465, 2.23, 0.887], [9.497, 8.318, 14.545], [12.788, 12.026, 10.521], [0.96, 13.884, 8.9], [13.898, 13.588, 12.07], [11.717, 11.392, 13.924], [0.972, 6.886, 5.286], [9.392, 4.656, 0.062], [14.329, 0.689, 10.438], [4.566, 10.032, 11.66], [9.274, 12.292, 10.118], [1.235, 6.182, 8.686], [13.442, 8.298, 0.223], [11.807, 14.444, 13.065], [12.417, 6.442, 13.543], [7.32, 2.703, 2.863], [10.245, 6.508, 1.443], [2.165, 5.169, 6.596], [11.402, 9.554, 0.865], [10.247, 2.921, 1.611], [10.348, 7.266, 12.498], [7.173, 4.637, 1.264], [10.978, 9.201, 11.054]], "Sb": [[1.348, 13.977, 4.69], [4.479, 6.494, 6.62], [8.335, 0.709, 1.401], [10.462, 9.041, 7.184], [11.846, 11.131, 4.167], [8.798, 4.024, 5.192], [7.655, 5.919, 8.592], [7.476, 1.084, 9.076], [14.056, 4.425, 0.483], [14.454, 2.041, 6.995], [4.43, 9.395, 3.818], [6.053, 10.778, 8.201], [1.7, 6.609, 2.709], [7.878, 14.452, 5.087], [6.686, 4.002, 12.103], [5.775, 7.817, 12.716], [10.166, 0.071, 10.965], [2.857, 4.339, 11.995], [5.202, 0.8, 13.279], [3.408, 3.042, 0.96], [13.143, 14.179, 1.973], [3.477, 11.448, 0.27], [7.482, 12.327, 14.264]], "Te": [[2.429, 9.062, 5.843], [11.073, 12.023, 6.816], [10.248, 12.884, 2.669], [4.84, 5.929, 10.613], [8.388, 1.541, 13.319], [2.206, 10.313, 12.684], [11.283, 4.068, 3.683], [3.792, 11.961, 6.922], [6.023, 9.995, 0.387], [2.077, 9.889, 2.161], [13.55, 7.346, 2.668], [8.912, 4.166, 10.41], [6.709, 8.859, 6.047], [4.165, 5.707, 0.346], [9.721, 1.522, 6.466], [1.166, 3.654, 2.697], [14.182, 11.466, 6.936], [3.213, 13.824, 10.23], [3.787, 9.328, 9.305], [12.138, 0.707, 8.984], [1.494, 6.434, 13.329], [14.005, 11.936, 0.485], [5.175, 2.044, 10.564], [5.795, 0.42, 6.904], [2.346, 1.757, 5.807], [7.615, 8.775, 10.665], [2.483, 14.639, 12.813], [4.763, 12.555, 4.384], [13.544, 4.521, 5.975], [6.086, 4.053, 7.137], [4.695, 6.259, 3.801], [1.472, 14.438, 1.88], [13.313, 0.339, 4.956], [10.077, 5.831, 7.119], [13.271, 8.45, 7.4], [4.798, 2.358, 3.381], [5.792, 13.922, 1.317], [7.977, 6.609, 2.865]]}}, "run_times": ["melt and quench on a learned NEP in LAMMPS, and an anneal on PET-MAD-S 1.6, 6 runs (98 to 102 atoms): 696 to 1,006 s each on 4 vCPUs (AMD EPYC).", "r²SCAN+rVV10 relaxation in VASP, 6 runs (98 to 102 atoms): 319 to 2,873 s each on 16 vCPUs (AMD EPYC).", "r²SCAN response to a field in VASP, 3 runs (98 to 102 atoms): 2,014 to 5,743 s each on 16 vCPUs (AMD EPYC).", "r²SCAN+rVV10 force constants in VASP, 3 runs (98 to 102 atoms): 355 to 611 s each on 16 vCPUs (AMD EPYC, Intel Xeon).", "r²SCAN+rVV10 elastic constants in VASP, 6 runs (98 to 102 atoms): 702 to 1,881 s each on 16 vCPUs (AMD EPYC).", "HSE06 levels in VASP, 4 runs (98 to 102 atoms): 142 to 252 s each on 16 vCPUs (AMD EPYC).", "r²SCAN optical spectrum in VASP, 4 runs (98 to 102 atoms): 382 to 682 s each on 16 vCPUs (AMD EPYC).", "r²SCAN response to a field in VASP, with no result: 14,195 s on 16 vCPUs (Intel Xeon)."]}